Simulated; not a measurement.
{"step": "SiClF* → SiCl* + F*", "face": "TaSi₂(10-12)", "about": "Part of a network of reactions for the thermal atomic layer deposition of TaSi2 on itself. The slab was cut from the crystal at rev-vdW-DF2's lattice (a = 4.800, c = 6.586 Å), and is 7.6 Å thick, with its lowest 52% of atoms held and Si outermost. In rev-vdW-DF2 it had the lowest surface energy of 24 endings of 6 low-index faces that aren't polar, each in its smallest cell, at chemical potentials midway between those of the film's equilibria with its two neighbouring solids. In rev-vdW-DF2's tests of this slab with Cl, CO and an adatom, a finer k-mesh than the energies' moved an energy of adsorption by up to 0.009 eV (0.6%), a wider cell (where the site was the same) by 0.01 eV (0.7%), and more held layers by 0.06 eV (3.8%), where the percentages are of those energies' mean size.", "method": "Plane-wave PAW DFT in our DFT code. rev-vdW-DF2 made the structures and vibrations, from starts that learned potentials proposed, and r²SCAN+rVV10, optB88-vdW and RPBE are single points on those structures. optB88-vdW is close kin to rev-vdW-DF2, so their agreement shows little, and RPBE has no dispersion, so it binds large fragments too weakly. A star marks what is adsorbed. Each fragment is alone in its cell on a clean face, where a film that grows is crowded and rough. Energies are electronic, with no zero-point energy unless they say so. The slab is Ta27Si60, with its lowest 45 atoms held, in a cell of 1.53 nm² by 25 Å, with a dipole correction. Its k-mesh is 2×2 shifted for structures and 3×3 shifted for energies, which are extrapolated from a Gaussian smearing of 0.2 eV. Each energy had a search for lower electronic states. rev-vdW-DF2's also tested for a magnet, and the other methods have spin only where it found one. Wavenumbers are with the slab held still, so by the reduced mass the stretch of a bond to one of its atoms is too low, by up to about half where that atom is much the lighter. Reactants and products are each at their lowest found, and apart, from runs that aren't among those timed here. Atoms count as bonded within 1.22 times the sum of their covalent radii plus 0.1 Å, and hollows of different stacking aren't told apart.", "search": "The learned potential PET-MAD began 18 scans and 40 guesses with the bonds half made, and refined the lowest, which it also tried at 24 other places. Another learned potential climbed from 32 copies of the lowest tops. DFT tried 3 of the lowest paths, and a lower one may exist. Moves between sites and conformers are taken to be faster than the step. One calculator jumped between all these structures, which is the likely cause of any warning on its trajectory's energy.", "known_errors": ["Against 15 barriers of small molecules on Ru, Rh, Ir and NiAl, derived from measurements (three are those of functionals that match molecular beams, one of them RPBE), the mean absolute error was 0.41 eV (46% of the mean size) in rev-vdW-DF2, 0.50 (55%) in r²SCAN+rVV10, 0.35 (39%) in optB88-vdW and 0.16 (18%) in RPBE. On average rev-vdW-DF2 put the 7 from the gas 0.56 eV (77%) too low, the 5 splittings on the surface 0.29 eV (31%) too low and the 3 recombinations 0.28 eV (22%) too high. In rev-vdW-DF2, 29 differences between them of over 0.2 eV (0.87 on average) were 58% off, and 86% had the right sign. So rev-vdW-DF2 missed our pass mark (0.2 eV and 25%, with differences under 50% off and 85% right in sign). RPBE met it. Trends between faces are barely tested. No measured case had a halogen, a precursor or a large ligand, or was on Mo or a silicide.", "A random 162 steps were searched again on PET-MAD alone, about three times as hard and from another seed. In rev-vdW-DF2 its top was over 0.1 eV lower (about 14% of a typical barrier) in 24, and that much higher in 11. Only 10 of the lower ones were converged saddles that lead to the products, and those were at most 0.5 eV lower.", "As a test of the program alone, VASP made r²SCAN+rVV10 single points on the same structures for 1099 steps of smaller fragments without spin. Its barriers differed from our DFT code's by a mean 0.004 eV (0.6% of their mean size), and by at most 0.03."], "outcome": "The top is a saddle that was converged on DFT's forces, with a negative curvature along its mode. DFT relaxations from its two sides gave the structures before and after it. Those could stop at 0.05 eV/Å, so either may be a shelf and no true minimum.", "top_above_the_reactants_eV": {"rev-vdW-DF2": 0.35, "r²SCAN+rVV10": 0.41, "optB88-vdW": 0.38, "RPBE": 0.54, "range": "0.19 eV, 45% of their mean size (0.06 eV without RPBE)"}, "reaction_energy_eV": {"rev-vdW-DF2": -0.29, "r²SCAN+rVV10": -0.28, "optB88-vdW": -0.21, "RPBE": -0.27, "range": "0.08 eV, 30% of their mean size (0.08 eV without RPBE)", "signs": "agree"}, "rates": {"about": "By transition-state theory, at kT/h over the highest in free energy of the top and the two sides, with no tunnelling, diffusion or count of equivalent paths. Where two fragments meet, a constant is per site, and is to be multiplied by both coverages. The adsorbate's atoms vibrate harmonically on a rigid slab, with imaginary modes and those under 50 cm⁻¹ raised to that, which understates the entropy of what is loosely bound.", "°C": [200, 300, 400], "forward": {"rev-vdW-DF2_zero_point_change_to_the_top_eV": -0.03, "rev-vdW-DF2_prefactor_over_the_top_at_300_°C_per_s": "1.2e+12", "log10_rate_constant_per_s": {"rev-vdW-DF2": [8.6, 9.2, 9.6], "r²SCAN+rVV10": [8.0, 8.7, 9.2], "optB88-vdW": [8.3, 8.9, 9.4], "RPBE": [6.6, 7.5, 8.2], "range": [2.0, 1.7, 1.4], "range_without_RPBE": [0.6, 0.5, 0.4]}}, "backward": {"rev-vdW-DF2_zero_point_change_to_the_top_eV": -0.02, "rev-vdW-DF2_prefactor_over_the_top_at_300_°C_per_s": "2.6e+12", "log10_rate_constant_per_s": {"rev-vdW-DF2": [5.7, 6.9, 7.7], "r²SCAN+rVV10": [5.2, 6.5, 7.4], "optB88-vdW": [6.3, 7.4, 8.1], "RPBE": [3.9, 5.4, 6.5], "range": [2.4, 2.0, 1.6], "range_without_RPBE": [1.1, 0.9, 0.7]}}}, "in_rev-vdW-DF2": {"apart": {"SiClF*": "Si to 1 Si and 1 Ta", "F*": "F to 1 Si", "SiCl*": "Si to 2 Si and 2 Ta"}, "along_the_path": {"before": {"eV_against_the_top_on_the_structures_mesh": -0.17, "parting_F1–Si2_Å": 1.74, "bonded": "F to 1 Ta; Si to 2 Si and 2 Ta"}, "top": {"eV_against_the_top_on_the_structures_mesh": 0.0, "parting_F1–Si2_Å": 2.2, "bonded": "F to 1 Ta; Si to 2 Si and 2 Ta"}, "after": {"eV_against_the_top_on_the_structures_mesh": -0.12, "parting_F1–Si2_Å": 2.84, "bonded": "F to 1 Ta; Si to 2 Si and 2 Ta"}}, "at_the_top": {"bonds_to_the_slab_Å": {"F1–Ta(s)": [2.07], "Si2–Si(s)": [2.52, 2.54], "Si2–Ta(s)": [2.58, 2.67]}, "own_bonds_Å": {"F1–Si2": 2.2, "Si2–Cl3": 2.07}, "bader_charge_e": -0.75, "bader_charges_e": {"F1": -0.76, "Si2": 0.73, "Cl3": -0.72}, "work_function_eV": {"clean": 4.94, "with_it": 5.06}, "d_band_centre_of_the_bonded_atoms_when_clean_eV": 0.59, "largest_move_of_a_slab_atom_Å": 1.02, "wavenumbers_cm-1": "148i 69 88 142 184 193 248 421 538", "structure_Å": "F1 0.00 0.00 0.77; Si2 -0.79 2.02 0.44; Cl3 -1.10 2.25 2.47; Ta(s) 0.69 0.45 -1.13; Ta(s) -2.40 1.59 -1.54; Si(s) -1.48 4.17 -0.67; Si(s) 1.43 2.95 -0.36"}}, "notes_on_the_results": {"doubts": ["The top moves an atom of the slab by 1.02 Å, so it doesn't simply lie on the face as that was cut."]}, "run_times": ["a search for a fragment's poses with the learned potential PET-MAD (90 atoms): 401 s on 16 vCPUs (AMD EPYC).", "a search for a step's saddles with the learned potential PET-MAD (90 atoms): 939 s on 16 vCPUs (AMD EPYC).", "rev-vdW-DF2 search for a saddle and its ends in our DFT code, with the learned potential PET-MAD choosing the steps, 2 runs (90 atoms): 688 to 838 s each on 16 vCPUs (AMD EPYC).", "rev-vdW-DF2 relaxation of a slab in our DFT code (87 atoms): 36 s on 16 vCPUs (AMD EPYC).", "rev-vdW-DF2 single point on a slab in our DFT code, with a search for lower electronic states, 3 runs (87 to 90 atoms): 24 to 496 s each on 16 vCPUs (AMD EPYC).", "r²SCAN+rVV10 single point on a slab in our DFT code, with a search for lower electronic states, 2 runs (87 to 90 atoms): 135 to 267 s each on 16 vCPUs (AMD EPYC).", "optB88-vdW single point on a slab in our DFT code, with a search for lower electronic states, 2 runs (87 to 90 atoms): 43 to 125 s each on 16 vCPUs (AMD EPYC).", "RPBE single point on a slab in our DFT code, with a search for lower electronic states, 2 runs (87 to 90 atoms): 48 to 58 s each on 16 vCPUs (AMD EPYC).", "searches for saddles and their ends with a learned potential, and not DFT (90 atoms): 20 s on one shared H100.", "rev-vdW-DF2 force constants of an adsorbate by finite differences in our DFT code (90 atoms): 575 s on 16 vCPUs (AMD EPYC)."]}